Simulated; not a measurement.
{"formula": "MgMoO4", "space_group": "Cmcm", "property": "Seebeck coefficient against doping and temperature", "of": {"carriers": "electrons"}, "method": {"name": "Boltzmann equation at a constant relaxation time, on r²SCAN's bands with spin–orbit coupling", "program": "The DFT code and BoltzTraP2 26.3.1", "known_error": "In our only tests with gaps over 1 eV in r²SCAN, on three oxides and TiCoSb, whose gaps reach 2.2 eV, it fell short of all 14 measured coefficients, typically by a third."}, "notes": ["BoltzTraP2 interpolated the bands from 165 k-points that symmetry leaves distinct, and misses further points near the edges by about 2 meV.", "Each mass is that of one parabolic band with as many electrons and the same conductivity or Seebeck coefficient.", "The values without an axis are for grains of all orientations side by side.", "While one sign of carrier conducts, the coefficient depends on how the relaxation time changes with energy, and not on its length. The second set of values has scattering in proportion to the density of states, which in doped crystals missed measurements by more, nearly always falling short, and sometimes had the wrong sign.", "Doping only moves the Fermi level in the static crystal's bands, which is crude at 10²¹ per cm³. Phonon drag and polarons are left out, and whether the crystal can be so doped or so heated isn't calculated.", "The remaining notes are on the crystal's structure and ground state.", "In a wide-gap oxide of Ti, V, Nb, Ta, Mo or W, the gap in r²SCAN is typically 0 to 15% below the measured edge of absorption, by our tests."], "caution": "Some of these results are doubtful; see the notes after them.", "values": {"net_doping_per_cm3": [1e+18, 1e+19, 1e+20, 1e+21], "seebeck_coefficient_microvolt_per_K": {"300 K": [-829, -630, -432, -235], "600 K": [-870, -672, -473, -273], "900 K": [-890, -692, -493, -294]}, "seebeck_coefficient_with_scattering_by_density_of_states_microvolt_per_K": {"300 K": [-758, -560, -365, -194], "600 K": [-844, -646, -448, -251], "900 K": [-874, -675, -477, -278]}, "seebeck_coefficient_by_axis_microvolt_per_K": {"a": {"300 K": [-826, -627, -429, -233], "600 K": [-869, -670, -472, -272], "900 K": [-891, -692, -494, -294]}, "b": {"300 K": [-829, -630, -432, -233], "600 K": [-866, -668, -469, -269], "900 K": [-886, -688, -489, -290]}, "c": {"300 K": [-835, -637, -439, -246], "600 K": [-880, -682, -483, -284], "900 K": [-896, -698, -499, -300]}}, "conductivity_over_relaxation_time_1e18_per_ohm_m_s": {"300 K": [0.0044, 0.044, 0.44, 4.3], "600 K": [0.0035, 0.035, 0.34, 3.4], "900 K": [0.0027, 0.026, 0.26, 2.6]}, "conductivity_over_relaxation_time_by_axis_1e18_per_ohm_m_s": {"a": {"300 K": [0.0057, 0.057, 0.57, 5.5], "600 K": [0.0044, 0.044, 0.44, 4.3], "900 K": [0.0034, 0.034, 0.33, 3.3]}, "b": {"300 K": [0.0051, 0.051, 0.51, 5.0], "600 K": [0.0039, 0.039, 0.39, 3.8], "900 K": [0.0029, 0.029, 0.29, 2.8]}, "c": {"300 K": [0.0025, 0.025, 0.24, 2.4], "600 K": [0.0021, 0.021, 0.21, 2.1], "900 K": [0.0017, 0.017, 0.17, 1.6]}}, "fermi_level_above_the_conduction_band_bottom_eV": {"300 K": [-0.18, -0.12, -0.06, 0.0], "600 K": [-0.42, -0.3, -0.18, -0.06], "900 K": [-0.67, -0.5, -0.32, -0.13]}, "conductivity_mass_in_electron_masses": {"300 K": [6.4, 6.4, 6.4, 6.5], "600 K": [8.2, 8.2, 8.2, 8.4], "900 K": [11, 11, 11, 11]}, "seebeck_mass_in_electron_masses": {"300 K": [13, 13, 13, 13], "600 K": [9.2, 9.2, 9.2, 8.9], "900 K": [7.2, 7.2, 7.2, 7.0]}, "highest_power_factor_over_relaxation_time_1e10_W_per_m_K2_s": {"300 K": 24, "600 K": 25, "900 K": 22}, "doping_at_that_power_factor_per_cm3": {"300 K": 1e+21, "600 K": 1e+21, "900 K": 1e+21}, "seebeck_coefficient_at_that_power_factor_microvolt_per_K": {"300 K": -235, "600 K": -273, "900 K": -294}, "gap_of_these_bands_eV": 4.33}, "structure": {"cell": {"a": 5.738, "b": 8.616, "c": 6.351}, "sites": [["Mg", "4a", 0, 0, 0], ["Mo", "4c", 0, 0.3562, 0.25], ["O", "8f", 0, 0.2376, 0.0296], ["O", "8g", 0.2421, 0.9763, 0.25]], "relaxed_in": "r²SCAN", "starting_structure": "a calculated one from the Open Quantum Materials Database"}, "ground_state": {"method": "r²SCAN", "program": "dft", "energy_above_hull_meV_per_atom": 8, "magnetic_order": "none"}, "notes_on_the_results": {"notes": ["The electrons are so heavy that they may hop rather than move in bands, which the calculation assumes.", "The bands have a gap of 4.33 eV, against a gap of 4.33 eV without spin–orbit coupling.", "Within 0.3 eV of their bottom, the conduction bands have minima at Γ (one valley), at a point near k = (0.26, 1, 0) (2 valleys, 0.02 eV higher), at a point near k = (0.71, 0, 0.5) (2 valleys, 0.06 eV higher), at Γ (one valley, 0.10 eV higher) and further off at other points. Here k is in the reciprocal axes of the conventional cell. Valleys with a barrier of under 15 meV between them count as one.", "The highest power factor is sought among the dopings of 10¹⁷ to 10²¹ per cm³ that give the coefficient the carriers' own sign, and leave the Fermi level within 0.5 eV of the gap. At 300, 600 and 900 K it is still rising at one of those limits.", "The remaining notes are on the crystal's structure and ground state.", "The crystal lies 8 meV per atom above another structure of this formula, a measured one (COD 2300504) in space group C2/m."]}, "run_times": {"this_property": ["r²SCAN+SOC single point with band energies, 3 runs (12 atoms, 60 k-points): from 8 s (bands at 25 k-points) to 18 s (bands at 124 k-points) on 16 vCPUs (AMD EPYC), summing to 37 s.", "BoltzTraP2, band interpolation and Boltzmann transport (12 atoms, 13 bands, 165 irreducible k-points): 7 s on 4 vCPUs (Intel Xeon).", "BoltzTraP2, band interpolation and search for valleys (12 atoms, 13 bands, 165 irreducible k-points): 3 s on 4 vCPUs (Intel Xeon).", "Together these used 11 vCPU-minutes."]}}